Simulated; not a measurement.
{"formula": "CaNp(PO4)2", "space_group": "C2", "property": "Bader charges", "method": {"name": "r²SCAN+U (U = 1 eV on Np), with Bader's analysis of the density", "program": "our DFT code", "known_error": "In our tests on over 100 crystals, our DFT code's and VASP's mean charges of an element differed by 0.01 e in the median, and by about 0.3 e at most, in perchlorates, where our DFT code's match a calculation with all the electrons."}, "notes": ["Sites are numbered by element in the order of the structure's list, and are given only where an element's atoms differ by 0.05 e or more.", "A Bader charge is not an oxidation state: in a salt it's usually smaller, and in an alloy it also counts how the atoms share the space.", "Our own script averages the atoms' charges, and gives any maximum of the density on a bond between two like atoms of a non-metal or metalloid to those atoms.", "The values leave out spin–orbit coupling.", "The remaining notes are on the crystal's structure and ground state.", "The ground state's moments on neptunium are the spins alone, without the orbital moments that spin–orbit coupling brings. The real moments on neptunium, and their order, may be quite different, or they may vanish.", "r²SCAN+U can choose the wrong magnetic order, or give one to a crystal that really has none."], "caution": "The crystal's structure or ground state is in some doubt; see the notes after the results.", "values": {"mean_charges_e": {"Ca": 1.69, "Np": 2.72, "P": 3.87, "O": -1.52}, "charges_of_unlike_sites_e": {"O1": -1.5, "O2": -1.51, "O3": -1.56, "O4": -1.5}, "mean_basin_volumes_Å3": {"Ca": 12.2, "Np": 16.0, "P": 2.8, "O": 14.9}}, "structure": {"cell": {"a": 7.603, "b": 5.118, "c": 7.871, "beta": 90.07}, "sites": [["Ca", "2a", 0, 0, 0], ["Np", "2b", 0, 0.981, 0.5], ["P", "4c", 0.1161, 0.4339, 0.7477], ["O", "4c", 0.0421, 0.2431, 0.2646], ["O", "4c", 0.0564, 0.7218, 0.7329], ["O", "4c", 0.211, 0.3778, 0.9114], ["O", "4c", 0.2189, 0.3632, 0.5817]], "relaxed_in": "r²SCAN+U (U = 1 eV on Np)", "starting_structure": "a calculated one from the Open Quantum Materials Database"}, "ground_state": {"method": "r²SCAN+U", "program": "our DFT code", "energy_above_hull_meV_per_atom": 36, "magnetic_order": "ferromagnetic", "kind_of_order_is_decided_in_this_method": false}, "notes_on_the_results": {"notes": ["The remaining notes are on the crystal's structure and ground state.", "The crystal lies 36 meV per atom above another structure of this formula, one from the Materials Project in space group P-1.", "The magnetic order is undecided, since the lowest states are too close to rank with confidence."]}, "run_times": {"this_property": ["Our DFT code, r²SCAN+U single point with Bader charges (12 atoms, 256 k-points, spin-polarised): 30 s on 16 vCPUs (AMD EPYC)."]}}